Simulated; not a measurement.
{"formula": "Hg2GeSiAs4", "space_group": "I-4", "property": "point defect", "of": {"defect": "Ge on Hg's site", "site": ["Hg", "2a", 0, 0, 0]}, "method": {"name": "HSE06 supercell at one k-point, with the atoms held where r²SCAN+rVV10 left them after a search in PBEsol, and corrected for its size", "program": "VASP 6.6.1, with our DFT code for the band gap and the permittivities, and pydefect 0.10.1 for the correction", "known_error": "This sort of defect wasn't checked systematically, but donors' levels deeper than 0.1 eV were 0.3 eV from measured ones on average, and anion vacancies' 0.5 eV; those tests had no host whose gap r²SCAN closes."}, "caution": "Some of these results are doubtful; see the notes after them.", "values": {"host_band_gap_eV": 0.09, "stable_charges": [2, 1, 0], "further_charges_may_be_stable": true, "transition_levels": [{"charges": "+2/+1", "above_valence_band_eV": 0.09, "below_conduction_band_eV": 0.0, "kind": "shallow donor"}, {"charges": "+1/0", "above_valence_band_eV": 0.09, "below_conduction_band_eV": 0.0, "kind": "shallow donor"}]}, "structure": {"cell": {"a": 5.916, "c": 11.156}, "sites": [["Hg", "2a", 0, 0, 0], ["Hg", "2c", 0, 0.5, 0.25], ["Ge", "2b", 0, 0, 0.5], ["Si", "2d", 0, 0.5, 0.75], ["As", "8g", 0.2171, 0.2558, 0.6277]], "relaxed_in": "r²SCAN+rVV10", "starting_structure": "a calculated one from the Open Quantum Materials Database"}, "ground_state": {"method": "r²SCAN+rVV10", "program": "our DFT code", "energy_above_hull_meV_per_atom": 47, "magnetic_order": "none"}, "notes_on_the_results": {"notes": ["Charges from +2 to 0 were calculated, in a supercell of 48 atoms whose images lie 10.9 Å apart. There, at one mean-value k-point, away from Γ, VASP relaxed twelve defect structures with PBEsol, and then, with r²SCAN+rVV10, the best at each charge that the defect held. A relaxation stops, often at its first step in the second functional, once it is predicted to gain under 4 meV more in the first or 8 meV in the second, and that gain is counted. One that runs out of steps may have up to 50 meV left. The size correction (after Kumagai and Oba) uses a static permittivity of 24, from our DFT code's perturbation theory with r²SCAN. That functional gives this crystal next to no gap, so the permittivity is a rough one, from a coarse k-mesh that avoids the points of high symmetry. Of two sites it is on the one that is lowest at a charge of +2, by 0.06 eV in PBEsol. Its other charges were started only there, and on another site its levels may differ.", "VASP then ran HSE06 on three of the defect's structures and on the perfect cell, with the atoms held. Those are the states that were stable in r²SCAN or might become so, and the hybrid hasn't tested any other charge. The valence-band top is the perfect cell's highest level, moved by r²SCAN's step from its k-point to the true top, and the gap of 0.1 eV is HSE06's by our DFT code. Spin–orbit coupling is left out, and may narrow that gap by up to a few tenths of an eV.", "As the Fermi level rises through the gap, the defect's charge goes from +2 to +1, then 0. (+2/+1) is shallow: no deeper state of its electron was found, and a hydrogen-like model with a calculated band mass of 0.067 free-electron masses binds it by under 0.01 eV. (+1/0) is shallow: no deeper state of its electron was found, and a hydrogen-like model with a calculated band mass of 0.067 free-electron masses binds it by under 0.01 eV. No negative state was found to be stable in the gap.", "Counting from the valence-band top, the study from r²SCAN+rVV10's energies, in the same gap, has (+2/+1) shallow, under 0.01 eV from the conduction-band bottom by a hydrogen-like model; (+1/0) shallow, under 0.01 eV from the conduction-band bottom by a hydrogen-like model.", "At a charge of +2, it has 4 As at 2.52 Å, where Hg had 4 As at 2.63 Å.", "No run was made at a negative charge, since the search stops where PBEsol shows no level of the defect's own for more electrons, so such a state isn't ruled out.", "With so narrow a gap in r²SCAN the bands are far from parabolic, so the band mass is rough, and so is a shallow level's depth. Only the nearest neighbours are listed, so longer bonds may be left out.", "A shallow level's depth isn't the hybrid's own, since the model takes its mass and permittivity from the study in r²SCAN. The level (+2/+1) lies so near the valence-band top that the charge +2 may not be stable. The level (+1/0) lies so near the valence-band top that the charge +1 may not be stable.", "In r²SCAN+rVV10 the crystal's bands meet or nearly do, so its step to the valence-band top is rough.", "The remaining notes are on the crystal's structure and ground state.", "The ground state's bands, in r²SCAN+rVV10, touch or overlap only slightly, and that functional can close a real gap."]}, "run_times": {"this_property": ["Our DFT code, r²SCAN single point, 2 runs (8 atoms): 8 s (4×4×4 k-mesh) and 14 s (200 k-points) on 4 vCPUs (AMD EPYC).", "Our DFT code, r²SCAN single point with band energies, 5 runs (8 atoms): from 7 s (5×5×5 k-mesh, bands at 4 k-points) to 30 s (128 k-points, bands at 98 k-points) on 4 vCPUs (AMD EPYC), summing to 80 s.", "Our DFT code, r²SCAN single point with band energies (8 atoms, 128 k-points, bands at 545 k-points): 30 s on 16 vCPUs (AMD EPYC).", "Our DFT code, HSE06 single point with band energies, 4 runs (8 atoms, 75 k-points, bands at 3 k-points): 66 s to 1.8 min each on 16 vCPUs (AMD EPYC), summing to 5.3 min.", "Our DFT code, r²SCAN DFPT permittivity and Born charges with their ground state (8 atoms, 4×4×4 k-mesh): 3.0 min on 16 vCPUs (AMD EPYC).", "Our DFT code, r²SCAN DFPT Γ-point phonons with their ground state (8 atoms, 4×4×4 k-mesh): 11 min on 16 vCPUs (AMD EPYC).", "pydefect, finite-size charge corrections, 12 runs: 2 to 6 s each on 4 vCPUs (AMD EPYC), summing to 29 s.", "Its runs, timed or not, include those on the perfect crystal, and the semilocal search for the defect's structures."]}}